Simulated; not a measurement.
{"formula": "K2S", "space_group": "P6_3/mmc", "property": "electric field gradients and quadrupole couplings", "method": {"name": "r²SCAN+rVV10", "program": "dft", "known_error": "In our tests on 74 crystals, 83 quadrupole couplings of various elements lay typically 10% from the measured ones, and within 25% four times in five, though small ones can be far off."}, "notes": ["The gradients are for atoms at rest. Vzz is the tensor's principal value of largest size. A coupling is the size of eQVzz/h, for the isotope's tabulated quadrupole moment Q (Stone, IAEA, INDC(NDS)-0833, 2021). A site's number counts its element's sites in the structure's order.", "The remaining notes are on the crystal's structure and ground state.", "A real form can lie above another if it is made at high pressure or temperature. DFT can also misrank two forms, as r²SCAN puts rutile above anatase, and hcp Co above bcc.", "The gap in r²SCAN+rVV10 is typically 20 to 30% too narrow, by our tests."], "structure": {"cell": {"a": 5.24, "c": 6.962}, "sites": [["K", "2a", 0, 0, 0], ["K", "2c", "1/3", "2/3", 0.25], ["S", "2d", "1/3", "2/3", 0.75]], "relaxed_in": "r²SCAN+rVV10", "starting_structure": "a calculated one from the Materials Project"}, "values": {"sites": {"K1": {"Vzz_1e21_V_per_m2": 2.16, "asymmetry": 0.0, "Vzz_axis": "along c (towards a neighbouring K)", "isotope": "39K", "quadrupole_coupling_size_MHz": 3.15, "highest_NQR_line_MHz": 1.57}, "K2": {"Vzz_1e21_V_per_m2": 1.14, "asymmetry": 0.0, "Vzz_axis": "along c", "isotope": "39K", "quadrupole_coupling_size_MHz": 1.66, "highest_NQR_line_MHz": 0.828}, "S": {"Vzz_1e21_V_per_m2": 0.28, "asymmetry": 0.0, "isotope": "33S", "quadrupole_coupling_size_MHz": 0.462, "highest_NQR_line_MHz": 0.231}}}, "ground_state": {"method": "r²SCAN+rVV10", "program": "dft", "energy_above_hull_meV_per_atom": 41, "magnetic_order": "none"}, "notes_on_the_results": {"notes": ["The remaining notes are on the crystal's structure and ground state.", "The crystal lies 41 meV per atom above another structure of this formula, a measured one (COD 1011375) in space group Fm-3m."]}, "run_times": {"this_property": ["r²SCAN+rVV10 single point with electric field gradients (6 atoms, 294 k-points): 5 s on 4 vCPUs (AMD EPYC)."]}}